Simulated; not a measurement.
{"formula": "VCoAs", "space_group": "Pnma", "property": "electronic permittivity and Born charges", "method": {"name": "HSE06 perturbation theory, with the ions held, on the structure from r²SCAN", "program": "dft", "known_error": "In our tests of HSE06 on 15 magnetic insulators, beside four in which it gave no value or didn't finish, the electronic permittivity was typically 6% from the measured one, and no crystal's mean error was much over 10%, except in two compounds of Eu, whose values were 20 and 51% too high."}, "notes": ["The remaining notes are on the crystal's structure and ground state.", "r²SCAN can choose the wrong magnetic order, or give one to a crystal that really has none."], "caution": "Some of these results are doubtful; see the notes after them.", "structure": {"cell": {"a": 6.032, "b": 3.73, "c": 6.866}, "sites": [["V", "4c", 0.0241, 0.25, 0.1793], ["Co", "4c", 0.1406, 0.25, 0.5601], ["As", "4c", 0.2629, 0.25, 0.8767]], "relaxed_in": "r²SCAN", "starting_structure": "a calculated one from the Materials Project"}, "values": {"electronic_permittivity": null, "refractive_index": null, "principal_refractive_indices": null, "birefringence": null, "reflectance_below_the_gap": null, "electronic_polarisability_Å3_per_formula_unit": null, "electronic_permittivity_tensor": null, "born_charges_e": null}, "ground_state": {"method": "r²SCAN", "program": "dft", "energy_above_hull_meV_per_atom": 0, "magnetic_order": "antiferromagnetic"}, "notes_on_the_results": {"notes": ["No permittivity is given. In HSE06 this magnet came out with no gap, or almost none. Its states weren't searched in that functional, so that needn't be the lowest.", "The remaining notes are on the crystal's structure and ground state.", "Learned potentials relaxed some other structures of this formula and put them higher, and DFT didn't calculate them, so one may still be lower.", "Calculated moments can open a gap as narrow as this crystal's in one that is really a metal, as r²SCAN's do in TaSe₂, though a real gap may also be wider."]}, "run_times": {"this_property": ["HSE06 single point (12 atoms, 54 k-points, spin-polarised): 1.8 min on 16 vCPUs (AMD EPYC)."]}}